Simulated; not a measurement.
{"formula": "Sc2Mo", "space_group": "C2/m", "property": "magnetic ground state among collinear orders", "method": {"name": "r²SCAN", "program": "dft", "known_error": "On metals with no moment on V to Ni or in an f shell in our tests, it told rightly whether a magnet has a net moment or is an antiferromagnet in 4 of 7, gave moments to 7 of 18 that have no magnetic order, and made weak magnets' moments several times too large. Its competing phases and elements may have used any of our builds. Put on one zero, their energies agreed within 0.13 meV per atom in nine of ten, but about one magnetic run in fifty ended in another state."}, "notes": ["The moments are spins alone, and a site's is that within a sphere whose radius is about 0.4 of its atom's shortest bond.", "A label such as Sc1 counts that element's sites, in the structure's order.", "The polarisation is averaged over about 0.1 eV.", "r²SCAN can give a metal moments that are too large, or that the real one lacks, and can choose the wrong order."], "caution": "Some of these results are doubtful; see the notes after them.", "values": {"magnetic_order": "ferromagnetic", "kind_of_order_is_decided_in_this_method": false, "net_moment_μB_per_formula_unit": 0.58, "magnetisation_T": 0.11, "site_moments_μB": {"Sc1": 0.09, "Sc2": 0.27, "Mo": -0.04}, "spin_polarisation_at_fermi_level_percent": 43, "list_of_orders": [{"order": "parallel spins", "energy_meV_per_magnetic_atom": 0}, {"order": "spins opposed in none of the Sc2–Sc2 pairs at 3.29 Å, all at 3.52 Å and none at 5.60 Å", "energy_meV_per_magnetic_atom": 5.7}, {"order": "spins opposed in none of the Sc2–Sc2 pairs at 3.29 Å, all at 3.52 Å and all at 5.60 Å", "energy_meV_per_magnetic_atom": 9.6}, {"order": "spins opposed in none of the Sc2–Sc2 pairs at 3.29 Å, none at 3.52 Å and all at 5.60 Å", "energy_meV_per_magnetic_atom": 12.4}, {"order": "spins opposed in all of the Sc2–Sc2 pairs at 3.29 Å, none at 3.52 Å and none at 5.60 Å (0.2 μB on Sc)", "energy_meV_per_magnetic_atom": 14.4}]}, "structure": {"cell": {"a": 10.902, "b": 3.335, "c": 7.426, "beta": 110.28}, "sites": [["Sc", "4i", 0.012, 0, 0.2137], ["Sc", "4i", 0.3294, 0, 0.3836], ["Mo", "4i", 0.3135, 0, 0.9424]], "relaxed_in": "r²SCAN", "starting_structure": "a calculated one from the Alexandria database"}, "ground_state": {"method": "r²SCAN", "program": "dft", "energy_above_hull_meV_per_atom": 56}, "notes_on_the_results": {"notes": ["By their coarse meshes of k-points, the list's energies can be several meV off.", "Another structure of this formula, one from Alexandria in space group P4/nmm, lies 11 meV per atom below the crystal.", "The magnetic order is undecided, since the lowest states are too close to rank with confidence. One of them has opposed spins and no net moment, and the values are for another.", "This is the lowest state found from 13 collinear starts. The list's distances and energies, per magnetic atom, are from rougher runs with fewer k-points, on the structure relaxed from parallel spins. With the two compared states relaxed and with the full k-points, the best other state lies 3.4 meV per magnetic atom higher. The list leaves out further states, from +13.8 up. The atoms that count as magnetic here are half of the Sc."]}}